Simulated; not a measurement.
{"formula": "PbWO4", "space_group": "I4_1/a", "property": "a first look at the mean thermal expansion and, from orthorhombic up, each axis's", "method": {"name": "quasi-harmonic phonons in a learned potential, starting from the crystal as relaxed in r²SCAN", "program": "the learned potential PET-OMAD", "settings": {"potential": "PET-OMAD"}, "run_in": "PET-OMAD", "by_quantity": ["bulk modulus: PET-OMAD, Reuss's bound at 300 K, on a structure that the potential relaxed and DFT didn't", "Grüneisen parameter: PET-OMAD, quasi-harmonic to first order, on a structure that the potential relaxed and DFT didn't, at 300 K", "heat capacity: PET-OMAD, quasi-harmonic to first order, at constant pressure, on a structure that the potential relaxed and DFT didn't, at 300 K", "linear thermal expansion: PET-OMAD, quasi-harmonic to first order, on a structure that the potential relaxed and DFT didn't, at 300 K; a mean over directions"], "in_general": "The potential, not DFT, relaxes the crystal, whose phonons are calculated with it pulled and pushed. Grüneisen's relation gives the expansion, at the volume of 0 K. A potential's phonons can change erratically with strain. Which axis expands most is often wrong. The potential gives the forces and stresses. Our own scripts relax the crystal and take its compliance and force constants by finite differences, phonopy interpolates those, and the scripts sum over the modes.", "caveats": ["In our test PET-OMAD ranked the axes rightly for only 11 of 22 crystals. It leaves out electrons, spins, defects, melting and other changes of phase, and any anharmonicity beyond the modes' shift with strain.", "This first-order formula was chosen here over the full quasi-harmonic one because it matched measured expansions better, and this crystal may have been among those compared."]}, "caution": "Some of these results are doubtful; see the notes after them.", "values": {"mean_linear_thermal_expansion_at_300_K_by_a_learned_potential_in_10⁻⁶/K": 16.2, "mean_linear_thermal_expansion_from_300_to_1000_K_by_a_learned_potential_in_10⁻⁶/K": null, "mean_Grüneisen_parameter_at_300_K_by_a_learned_potential": 1.5, "thermal_pressure_coefficient_at_300_K_by_a_learned_potential_in_MPa/K": 3.3, "Reuss_bulk_modulus_at_300_K_by_a_learned_potential_in_GPa": "64.8 (and 69.2 at 0 K without vibrations)", "heat_capacity_at_constant_pressure_at_300_K_by_a_learned_potential_in_J/(K·mol_of_atoms)": 20.3, "thermal_expansion_along_a_at_300_K_by_a_learned_potential_in_10⁻⁶/K": 12.9, "thermal_expansion_along_b_at_300_K_by_a_learned_potential_in_10⁻⁶/K": 12.9, "thermal_expansion_along_c_at_300_K_by_a_learned_potential_in_10⁻⁶/K": 22.9}, "structure": {"origin_choice": 2, "cell": {"a": 5.482, "c": 12.029}, "sites": [["Pb", "4a", 0, 0.25, 0.125], ["W", "4b", 0, 0.25, 0.625], ["O", "16f", 0.1412, 0.0182, 0.7073]], "relaxed_in": "r²SCAN", "starting_structure": "a measured one from the Crystallography Open Database"}, "notes_on_the_results": {"notes": ["Thermal expansion, quasi-harmonic to first order, in the learned potential PET-OMAD, which learned PBEsol. The potential itself relaxed the crystal, to 14.85 Å³ per atom, and every value here is for that structure, which DFT didn't relax. The phonons are on a dense mesh, with the crystal pulled and pushed a little. The axes are those of its cell in I4_1/a, with a = 5.46 and c = 11.95 Å. The values along them are very unsure: the length of our pulls alone can part two equivalent directions by 10 × 10⁻⁶/K, as it did when hcp Zr was treated as orthorhombic. In our test PET-OMAD ranked the axes rightly for only 11 of 22 crystals. It leaves out electrons, spins, defects, melting and other changes of phase, and any anharmonicity beyond the modes' shift with strain.", "At 300 K the mean linear coefficient is 16.2 × 10⁻⁶/K: 12.9 across c and 22.9 along c. The mean coefficient is 12.8 at 100 K, 15.3 at 200 K, 16.7 at 400 K, 16.9 at 500 K and 17.1 at 700 K. By 1000 K its length along an axis has changed by over 1.7%, beyond which this first-order theory isn't trusted. At face value, and if the crystal stays solid, it gives an average of 17.0 from 300 to 1000 K, which isn't counted as a result. The modes and the stiffness are kept as at 0 K, so a real crystal's coefficient usually rises further when hot.", "At 300 K the coefficient is the mean Grüneisen parameter, 1.50, times the heat capacity, 2.21 J/(K cm³), over three times the bulk modulus, 67.7 GPa by Reuss's bound, all at the volume that zero-point motion gives at 0 K. The first two multiply to the thermal pressure coefficient, by which the pressure rises at fixed volume: 3.30 MPa/K.", "The lowest third of the modes, at 68 cm⁻¹ on average and with 49% of their kinetic energy on Pb, have a Grüneisen parameter of 2.59, and add 11.7 × 10⁻⁶/K to the mean coefficient. For the middle third (226 cm⁻¹, 94% on O) those are 0.83 and 3.4, and for the highest (645 cm⁻¹, 93% on O) 0.52 and 1.2.", "If the cell were held, the thermal pressure would grow by 3.33 across c and 3.27 along c, in MPa/K. The compliances that turn that into strain, at the volume of 0 K, are S₁₁ + S₁₂ = 8.63, S₁₃ = −4.84 and S₃₃ = 16.9 per TPa.", "Zero-point motion changes the static crystal's volume by +0.56%, and warming to 300 K by a further +1.14%. That takes the bulk modulus from the static crystal's 69.2 GPa to 64.8. The heat capacity at 300 K is 19.8 J/(K·mol of atoms) at constant volume, and 20.3 at constant pressure."], "on_the_method": {"caveats": ["The phonons are on a dense mesh, with the crystal pulled and pushed a little. The axes are those of its cell in I4_1/a, with a = 5.46 and c = 11.95 Å. The values along them are very unsure: the length of our pulls alone can part two equivalent directions by 10 × 10⁻⁶/K, as it did when hcp Zr was treated as orthorhombic."]}}, "run_times": {"this_calculation": ["The learned potential PET-OMAD, relaxation (12 atoms): 13 s on 4 vCPUs (AMD EPYC).", "The learned potential PET-OMAD, relaxation, and quasi-harmonic phonons in supercells (12-atom unit cell): 1.8 min on 4 vCPUs (AMD EPYC).", "Together these used 7.9 vCPU-minutes."]}}